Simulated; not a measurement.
{"material": "Cd(0001) on Nb₂C(01−12) (anti-CdI₂ structure)", "family": "metal films on conducting carbides and nitrides", "design": {"metal": "Cd(0001)", "substrate": "Nb2C(01-12)"}, "interface": "Cd(0001) on Nb₂C(01−12) (anti-CdI₂ structure)", "metal_structure": "hcp", "model": "A clean film on a clean face, at 0 K. It is strained to a common cell with at least six of its atoms to a layer, and never to a smaller one or a multiple of that, even where the two lattices match, so it usually meets the face at many different sites. The work of adhesion is the work to part them, or twice the metal's surface energy if that is less. The contact angle follows from it by the Young–Dupré equation.", "method": "r²SCAN+rVV10 with PAW at 450 eV, in the DFT code. The learned potential PET-MAD searched for the face's reconstruction and the film's placing, and DFT relaxed the lowest that it found, with the ceramic's lower half held and the film's outer layers rigid. There is no dipole correction. Each material's crystal and surface energy, and an insulator's band edges, were calculated once beforehand, and aren't among this design's timed runs.", "check_against_measurements": {"summary": "The work of adhesion was compared with published wetting, mostly read at second hand (Samsonov 1980, Xiao 1996, Nicholas 1998, Frage 2002, and others). Nearly all is of liquid drops, whose works were divided by 0.78, the median ratio of the liquids' measured tensions to the calculated surface energies. Only six pairs on these crystals were scored, too few for a verdict. Changes between Ag, Cu, Co and Ni on TiN were 0.89 J/m² off, against 1.68 for predicting none. The one change of substrate was 2.7 J/m² off, against a single doubtful angle for Co on ZrN, so the least change is supported only for a change of metal. On TiN and TiC, Ag, Cu, Co and Sn came out 0.5 to 1.2 J/m² too high. Pairs that reacted in the laboratory or were disputed were left out, though some are allowed here, such as Co on TiC. The angle was not scored, and the height is unchecked. Those six are all on the rock salt structure. Two that were found later, Cu on Mo₂C and Ag on Ti₂SnC, were missed by 0.1 and 0.2 J/m². The second was calculated to wet fully, so its value is just twice silver's surface energy. The other structures are unchecked, as are films of Sb, Bi and compounds.", "properties": {"work of adhesion": {"bar": "missed, with an error in a change of 1.30 J/m² where at most 0.45 was allowed, on 4 independent changes where 8 were needed", "least_change_taken_as_resolved": "1.5 J/m²"}}}, "caution": "Some of these results are doubtful; see the notes after them.", "work_of_adhesion_J_per_m2": 0.92, "work_to_part_J_per_m2": 2.58, "work_to_part_before_sides_relax_J_per_m2": 3.31, "work_to_part_by_PET_MAD_J_per_m2": 2.11, "given_back_as_sides_relax_J_per_m2": {"film": 0.63, "ceramic": 0.1}, "contact_angle_degrees": 0, "metal_surface_energy_J_per_m2": 0.46, "ceramic_surface_energy_mean_of_both_faces_J_per_m2": 2.98, "first_layer_above_highest_ceramic_atom_angstrom": 2.05, "first_layer_to_nearest_ceramic_atom": {"Cd–Nb": {"least_angstrom": 2.95, "mean_angstrom": 3.04, "film_atoms": 12, "film_atoms_near_the_least": 12, "near_means_within_angstrom": 0.35}, "Cd–C": {"least_angstrom": 2.4, "mean_angstrom": 3.43, "film_atoms": 12, "film_atoms_near_the_least": 4, "near_means_within_angstrom": 0.35}}, "in_the_top_angstrom_of_a_cell_of_the_bare_face": "2 Nb and 1 C", "area_angstrom2": 92.0, "film_principal_strains": [0.0406, -0.0352], "angle_as_laid_between_film_shortest_in_plane_bond_and_face_shortest_repeat_degrees": 25.2, "k_mesh": [3, 2, 1], "crystals": ["Nb₂C is indexed in P-3m1, with a = 3.127 Å, c = 4.972 Å, as DFT relaxed it. It started from the Materials Project's entry mp-2318, which PET-MAD relaxed first."], "structure_relaxed_by_PET_MAD": {"cell_angstrom": [[3.127, 7.352, 0.0], [-9.381, 7.352, 0.0], [0.0, 0.0, 29.487]], "elements": ["Nb", "Nb", "Nb", "Nb", "C", "C", "C", "C", "Nb", "Nb", "Nb", "Nb", "Nb", "Nb", "Nb", "Nb", "C", "C", "C", "C", "Nb", "Nb", "Nb", "Nb", "Nb", "Nb", "Nb", "Nb", "C", "C", "C", "C", "Nb", "Nb", "Nb", "Nb", "Nb", "Nb", "Nb", "Nb", "C", "C", "C", "C", "Nb", "Nb", "Nb", "Nb", "Nb", "Nb", "Nb", "Nb", "C", "C", "C", "C", "Nb", "Nb", "Nb", "Nb", "Cd", "Cd", "Cd", "Cd", "Cd", "Cd", "Cd", "Cd", "Cd", "Cd", "Cd", "Cd", "Cd", "Cd", "Cd", "Cd", "Cd", "Cd", "Cd", "Cd", "Cd", "Cd", "Cd", "Cd", "Cd", "Cd", "Cd", "Cd", "Cd", "Cd", "Cd", "Cd", "Cd", "Cd", "Cd", "Cd", "Cd", "Cd", "Cd", "Cd", "Cd", "Cd", "Cd", "Cd", "Cd", "Cd", "Cd", "Cd"], "positions_angstrom": [[-4.689, 12.781, 5.5], [-4.689, 5.429, 5.5], [1.565, 5.429, 5.5], [-1.562, 5.429, 5.5], [-6.252, 11.296, 5.636], [-3.125, 11.296, 5.636], [0.002, 3.944, 5.636], [-3.125, 3.944, 5.636], [-4.688, 9.859, 6.082], [-1.561, 9.859, 6.082], [-7.815, 9.859, 6.082], [-1.561, 2.507, 6.082], [-6.253, 7.494, 7.195], [-3.126, 7.494, 7.195], [0.0, 0.142, 7.195], [0.0, 7.494, 7.195], [-4.69, 13.334, 7.532], [-4.69, 5.982, 7.532], [1.564, 5.982, 7.532], [-1.563, 5.982, 7.532], [-6.254, 11.84, 7.851], [-3.127, 11.84, 7.851], [0.0, 4.488, 7.851], [-3.127, 4.488, 7.851], [-4.69, 9.488, 9.018], [-1.563, 9.488, 9.018], [-7.817, 9.488, 9.018], [-1.563, 2.136, 9.018], [-6.254, 7.98, 9.327], [-3.127, 7.98, 9.327], [-0.0, 0.628, 9.327], [-0.0, 7.98, 9.327], [-7.816, 6.479, 9.655], [-4.689, 6.478, 9.655], [1.565, 6.478, 9.656], [-1.562, 6.478, 9.654], [-6.256, 11.476, 10.815], [-3.127, 11.474, 10.816], [-0.002, 4.123, 10.818], [-3.129, 4.12, 10.818], [-4.692, 9.981, 11.168], [-1.565, 9.978, 11.17], [-7.819, 9.982, 11.171], [-1.565, 2.629, 11.173], [-6.254, 8.472, 11.468], [-3.128, 8.469, 11.469], [-0.001, 1.119, 11.469], [0.0, 8.47, 11.465], [-4.686, 13.472, 12.692], [-4.685, 6.116, 12.703], [1.559, 6.121, 12.703], [-1.567, 6.115, 12.701], [-6.254, 12.014, 12.97], [-3.125, 12.009, 12.97], [-0.001, 4.656, 12.979], [-3.13, 4.651, 12.98], [-4.689, 10.549, 13.263], [-1.564, 10.537, 13.269], [-7.817, 10.551, 13.263], [-1.563, 3.196, 13.272], [-3.097, 12.541, 15.354], [-3.117, 8.138, 14.457], [0.01, 12.593, 15.377], [-4.734, 14.554, 16.954], [-4.732, 10.154, 16.258], [-3.116, 15.51, 14.43], [-6.247, 15.515, 14.43], [-6.25, 12.519, 15.347], [-4.734, 17.526, 16.298], [-10.923, 17.413, 16.223], [-9.385, 15.501, 14.442], [-6.335, 19.965, 15.369], [-3.259, 12.663, 18.558], [-3.14, 9.631, 18.615], [-1.549, 14.542, 17.077], [-6.266, 16.555, 18.669], [-6.206, 12.288, 18.49], [-3.128, 16.5, 18.66], [-7.817, 17.516, 16.307], [-7.786, 14.422, 16.97], [-6.122, 19.589, 18.506], [-0.298, 11.82, 18.45], [-9.344, 16.187, 18.558], [-8.086, 21.604, 17.621], [-2.576, 11.618, 21.202], [-2.836, 8.555, 21.202], [0.03, 12.843, 21.202], [-4.921, 13.456, 21.202], [-5.181, 10.393, 21.202], [-2.315, 14.681, 21.202], [-7.266, 15.294, 21.202], [-7.526, 12.231, 21.202], [-4.66, 16.519, 21.202], [-9.611, 17.132, 21.202], [-9.872, 14.069, 21.202], [-7.005, 18.357, 21.202], [-3.27, 13.252, 23.987], [-3.531, 10.188, 23.987], [-0.665, 14.477, 23.987], [-5.616, 15.09, 23.987], [-5.876, 12.026, 23.987], [-3.01, 16.315, 23.987], [-7.961, 16.928, 23.987], [-8.221, 13.864, 23.987], [-5.355, 18.153, 23.987], [-0.925, 11.414, 23.987], [-10.566, 15.702, 23.987], [-7.7, 19.991, 23.987]]}, "structure_relaxed_by_DFT": {"cell_angstrom": [[3.127, 7.352, 0.0], [-9.381, 7.352, 0.0], [0.0, 0.0, 29.487]], "elements": ["Nb", "Nb", "Nb", "Nb", "C", "C", "C", "C", "Nb", "Nb", "Nb", "Nb", "Nb", "Nb", "Nb", "Nb", "C", "C", "C", "C", "Nb", "Nb", "Nb", "Nb", "Nb", "Nb", "Nb", "Nb", "C", "C", "C", "C", "Nb", "Nb", "Nb", "Nb", "Nb", "Nb", "Nb", "Nb", "C", "C", "C", "C", "Nb", "Nb", "Nb", "Nb", "Nb", "Nb", "Nb", "Nb", "C", "C", "C", "C", "Nb", "Nb", "Nb", "Nb", "Cd", "Cd", "Cd", "Cd", "Cd", "Cd", "Cd", "Cd", "Cd", "Cd", "Cd", "Cd", "Cd", "Cd", "Cd", "Cd", "Cd", "Cd", "Cd", "Cd", "Cd", "Cd", "Cd", "Cd", "Cd", "Cd", "Cd", "Cd", "Cd", "Cd", "Cd", "Cd", "Cd", "Cd", "Cd", "Cd", "Cd", "Cd", "Cd", "Cd", "Cd", "Cd", "Cd", "Cd", "Cd", "Cd", "Cd", "Cd"], "positions_angstrom": [[-4.689, 12.781, 5.5], [-4.689, 5.429, 5.5], [1.565, 5.429, 5.5], [-1.562, 5.429, 5.5], [-6.252, 11.296, 5.636], [-3.125, 11.296, 5.636], [0.002, 3.944, 5.636], [-3.125, 3.944, 5.636], [-4.688, 9.859, 6.082], [-1.561, 9.859, 6.082], [-7.815, 9.859, 6.082], [-1.561, 2.507, 6.082], [-6.253, 7.494, 7.195], [-3.126, 7.494, 7.195], [0.0, 0.142, 7.195], [0.0, 7.494, 7.195], [-4.69, 13.334, 7.532], [-4.69, 5.982, 7.532], [1.564, 5.982, 7.532], [-1.563, 5.982, 7.532], [-6.254, 11.84, 7.851], [-3.127, 11.84, 7.851], [0.0, 4.488, 7.851], [-3.127, 4.488, 7.851], [-4.69, 9.488, 9.018], [-1.563, 9.488, 9.018], [-7.817, 9.488, 9.018], [-1.563, 2.136, 9.018], [-6.254, 7.98, 9.327], [-3.127, 7.98, 9.327], [0.0, 0.628, 9.327], [0.0, 7.98, 9.327], [-7.816, 6.477, 9.644], [-4.69, 6.476, 9.644], [1.565, 6.477, 9.644], [-1.563, 6.476, 9.642], [-6.258, 11.49, 10.806], [-3.128, 11.489, 10.806], [-0.004, 4.138, 10.807], [-3.128, 4.136, 10.806], [-4.69, 10.004, 11.153], [-1.563, 10.002, 11.158], [-7.82, 10.004, 11.157], [-1.564, 2.65, 11.159], [-6.254, 8.482, 11.445], [-3.126, 8.48, 11.445], [-0.001, 1.129, 11.447], [-0.0, 8.481, 11.441], [-4.686, 13.501, 12.666], [-4.686, 6.145, 12.671], [1.556, 6.153, 12.674], [-1.563, 6.145, 12.67], [-6.258, 12.026, 12.929], [-3.129, 12.024, 12.928], [0.0, 4.669, 12.935], [-3.129, 4.666, 12.931], [-4.692, 10.575, 13.233], [-1.568, 10.57, 13.243], [-7.822, 10.574, 13.239], [-1.566, 3.224, 13.241], [-3.093, 12.538, 15.301], [-3.116, 8.161, 14.392], [0.016, 12.613, 15.311], [-4.732, 14.547, 16.928], [-4.745, 10.127, 16.179], [-3.124, 15.517, 14.382], [-6.256, 15.526, 14.38], [-6.256, 12.531, 15.277], [-4.732, 17.506, 16.22], [-10.91, 17.383, 16.153], [-9.38, 15.521, 14.383], [-6.336, 19.986, 15.307], [-3.282, 12.636, 18.492], [-3.151, 9.606, 18.538], [-1.516, 14.546, 17.055], [-6.291, 16.522, 18.598], [-6.173, 12.237, 18.421], [-3.132, 16.506, 18.587], [-7.814, 17.511, 16.231], [-7.782, 14.402, 16.988], [-6.052, 19.483, 18.427], [-0.417, 11.851, 18.375], [-9.348, 16.266, 18.472], [-8.053, 21.549, 17.691], [-2.571, 11.616, 21.127], [-2.831, 8.553, 21.127], [0.035, 12.841, 21.127], [-4.916, 13.454, 21.127], [-5.177, 10.391, 21.127], [-2.31, 14.679, 21.127], [-7.261, 15.292, 21.127], [-7.522, 12.229, 21.127], [-4.655, 16.517, 21.127], [-9.606, 17.13, 21.127], [-9.867, 14.067, 21.127], [-7.001, 18.355, 21.127], [-3.266, 13.25, 23.913], [-3.526, 10.186, 23.913], [-0.66, 14.475, 23.913], [-5.611, 15.088, 23.913], [-5.871, 12.024, 23.913], [-3.005, 16.313, 23.913], [-7.956, 16.926, 23.913], [-8.217, 13.862, 23.913], [-5.35, 18.151, 23.913], [-0.92, 11.412, 23.913], [-10.562, 15.7, 23.913], [-7.696, 19.989, 23.913]]}, "work_of_adhesion_is_capped": "The calculated work to part is larger than the metal's own work of cohesion, so the work of adhesion is the latter. The work to part is the interface's, and a margin of under about 0.1 J/m² doesn't settle which would break first.", "notes_on_the_results": {"warnings": ["The first layer's atoms have moved sideways against one another by 1.0 Å in rms, so that layer has turned or rearranged under the rest of the film, and the results are for that structure. In PET-MAD this placing takes 2.11 J/m² to part, against a median of 2.11 for all 16.", "Relaxed from where they part, the two sides would give 3.04 J/m². The work to part is less, since a side lies lower when it's relaxed as it was first made.", "In every placing that PET-MAD tried, some atom left its layer, so this interface is not abrupt."]}, "run_times": ["search of a film's placings with PET-MAD (108 atoms): 139 s on 16 vCPUs (AMD EPYC).", "r²SCAN+rVV10 relaxation of a slab, 5 runs (48 to 108 atoms): 43 to 504 s each on 16 vCPUs (AMD EPYC)."]}